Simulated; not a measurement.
{"formula": "CaRhAsF", "space_group": "P4/nmm", "property": "plasma frequency and Fermi velocity", "method": {"name": "r²SCAN", "program": "The DFT code and BoltzTraP2 26.3.1", "known_error": "In our tests on 28 metals, its plasma frequencies missed the measured ones by 13% in the median and were mostly too high, most of all in the magnets Fe and FeSn, at 1.7 and 2.6 times the measured."}, "notes": ["BoltzTraP2 interpolated the bands from 369 irreducible k-points. The sums over the Fermi surface are at 300 K, without spin–orbit coupling. The plasma frequency is Drude's, unscreened. All electrons are taken to have one mean free path λ, which isn't calculated. Correlations that make electrons heavier are left out."], "values": {"plasma_frequency_eV": 3.22, "rms_fermi_velocity_1e5_m_per_s": 3.87, "resistivity_times_mean_free_path_1e-16_ohm_m2": 20.5, "lowest_plasma_frequency_eV": 0.24, "highest_plasma_frequency_eV": 3.94, "resistivity_times_mean_free_path_along_best_axis_1e-16_ohm_m2": 13.7, "resistivity_times_mean_free_path_along_worst_axis_1e-16_ohm_m2": null}, "structure": {"origin_choice": 2, "cell": {"a": 4.017, "c": 8.199}, "sites": [["Ca", "2c", 0.25, 0.25, 0.3482], ["Rh", "2a", 0.75, 0.25, 0], ["As", "2c", 0.25, 0.25, 0.8314], ["F", "2b", 0.75, 0.25, 0.5]], "relaxed_in": "r²SCAN", "starting_structure": "a calculated one from the Alexandria database"}, "ground_state": {"method": "r²SCAN", "program": "dft", "energy_above_hull_meV_per_atom": 2, "magnetic_order": "none"}, "notes_on_the_results": {"notes": ["The plasma frequency is 3.94 eV in the ab plane and 0.24 along c, with a root mean square of 3.22. On their own k-mesh, these sums have 0.44 states per eV and atom at the Fermi level.", "The resistivity times λ is 13.7 × 10⁻¹⁶ Ω m² in the ab plane and 3300 along c, with a harmonic mean of 20.5. A product of over 999 isn't given as a value, since it is only rough, and the k-mesh's noise can make it far too low."]}, "run_times": {"this_property": ["r²SCAN single point with band energies, 2 runs (8 atoms, 384 k-points): 14 s (bands at 65 k-points) and 14 s (bands at 160 k-points) on 4 vCPUs (AMD EPYC).", "r²SCAN single point with band energies, 3 runs (8 atoms, 384 k-points): from 9 s (bands at 369 k-points) to 10 s (bands at 320 k-points) on 16 vCPUs (AMD EPYC), summing to 28 s.", "BoltzTraP2, band interpolation and Boltzmann transport, 3 runs (8 atoms, 4 bands): from 4 s (65 irreducible k-points) to 4 s (369 irreducible k-points) on 4 vCPUs (AMD EPYC), summing to 12 s.", "Together these used 10 vCPU-minutes."]}}